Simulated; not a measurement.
{"formula": "Ti4CoGe", "space_group": "P4/mcc", "property": "magnetic moments under pressure", "method": {"name": "r²SCAN, from cells of slightly less and more volume with the shape and atoms relaxed, at 0 K", "program": "dft", "known_error": "In our tests of r²SCAN on three strongly magnetic metals, the net moment's fall with pressure was within 12% of the measured one in two of them, but three times too small in YFe₂, and in 29 crystals whose d ln m/d ln V was 1 or more, another meta-GGA found no magnetic order in half, and typically differed by a factor of two in the rest."}, "notes": ["The remaining notes are on the crystal's structure and ground state.", "r²SCAN puts the magnetic metals Cr, Fe and Co too low in energy beside many of their compounds, so one that has been made can seem unstable, most of all where that element is among its competing phases."], "caution": "Some of these results are doubtful; see the notes after them.", "values": {"log_moment_slope_with_log_volume": 3.5, "hydrostatic_bulk_modulus_GPa": 136}, "structure": {"cell": {"a": 6.053, "c": 5.114}, "sites": [["Ti", "8m", 0.1496, 0.326, 0], ["Co", "2a", 0, 0, 0.25], ["Ge", "2c", 0.5, 0.5, 0.25]], "relaxed_in": "r²SCAN", "starting_structure": "a calculated one from the Alexandria database"}, "ground_state": {"method": "r²SCAN", "program": "dft", "energy_above_hull_meV_per_atom": 105, "magnetic_order": "antiferromagnetic"}, "notes_on_the_results": {"notes": ["With 2% less and more volume (steps of 0.02 in ln V), and the shape and atoms relaxed, in the same magnetic order, the pressure changes by +2.83 and −2.62 GPa, which is a bulk modulus of 136 GPa. Each 1% of volume changes a by 0.33% and c by 0.34%.", "The integral of the spin density's size, which is 0.45 μB per atom, changes by −7.34% when squeezed and by +6.64% when stretched, so d ln m/d ln V is 3.50.", "Its elastic constants didn't settle whether the structure is mechanically stable, and these results are for it with its symmetry kept.", "The remaining notes are on the crystal's structure and ground state.", "Only some starts reach its moments, and DFT often gives such a metal moments that the real one lacks, so this one's may not be real."]}, "run_times": {"this_property": ["r²SCAN relaxation in a fixed cell, 5 runs (12 atoms, 448 k-points, spin-polarised): from 29 s (1 step) to 95 s (3 steps) on 16 vCPUs (Intel Xeon), summing to 5.7 min."]}}